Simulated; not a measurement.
{"formula": "RbLiPb2I6", "space_group": "R3", "property": "electric field gradients and quadrupole couplings", "method": {"name": "r²SCAN+rVV10", "program": "dft", "known_error": "In our tests on 74 crystals, 83 quadrupole couplings of various elements lay typically 10% from the measured ones, and within 25% four times in five, though small ones can be far off."}, "notes": ["The gradients are for atoms at rest. Vzz is the tensor's principal value of largest size. A coupling is the size of eQVzz/h, for the isotope's tabulated quadrupole moment Q (Stone, IAEA, INDC(NDS)-0833, 2021). A site's number counts its element's sites in the structure's order.", "Spin–orbit coupling is left out, which can move the gradients at and beside Pb and I. In our tests it moved some heavy elements' by next to nothing, and Bi's in Bi₂Se₃ by over half.", "We haven't compared a gradient at Pb1 and Pb2 with measurement, so the known error doesn't cover it.", "The remaining notes are on the crystal's structure and ground state.", "Without spin–orbit coupling, the gap in r²SCAN+rVV10 of a halide of Tl or Pb is typically about 10% too narrow.", "With spin–orbit coupling a gap in r²SCAN+rVV10 is usually too narrow, so it needn't be nearer the real one than the gap without."], "caution": "Some of these results are doubtful; see the notes after them.", "structure": {"cell": {"a": 8.129, "c": 22.121}, "sites": [["Rb", "3a", 0, 0, 0], ["Li", "3a", 0, 0, 0.4793], ["Pb", "3a", 0, 0, 0.2929], ["Pb", "3a", 0, 0, 0.8075], ["I", "9b", 0.0116, 0.3471, 0.2225], ["I", "9b", 0.0204, 0.6167, 0.0629]], "relaxed_in": "r²SCAN+rVV10", "starting_structure": "a calculated one from the Alexandria database"}, "values": {"sites": {"Rb": {"Vzz_1e21_V_per_m2": 1.46, "asymmetry": 0.0, "isotope": "87Rb", "quadrupole_coupling_size_MHz": 4.73, "highest_NQR_line_MHz": 2.36}, "Li": {"Vzz_1e21_V_per_m2": 0.0}, "Pb1": {"Vzz_1e21_V_per_m2": 1.33, "asymmetry": 0.0}, "Pb2": {"Vzz_1e21_V_per_m2": 0.22, "asymmetry": 0.0}, "I1": {"Vzz_1e21_V_per_m2": 22.9, "asymmetry": 0.87, "Vzz_axis": "at 63° to its shortest bond (to Li)", "isotope": "127I", "quadrupole_coupling_size_MHz": 380, "highest_NQR_line_MHz": 103}, "I2": {"Vzz_1e21_V_per_m2": 29.2, "asymmetry": 0.12, "Vzz_axis": "at 81° to its shortest bond (to Li)", "isotope": "127I", "quadrupole_coupling_size_MHz": 486, "highest_NQR_line_MHz": 145}}}, "ground_state": {"method": "r²SCAN+rVV10", "program": "dft", "energy_above_hull_meV_per_atom": 60, "magnetic_order": "none"}, "notes_on_the_results": {"notes": ["By Löwdin's projections, I1's p orbital along the axis of Vzz holds 1.66 electrons, and the two across it 1.88 each on average; I2's p orbital along the axis of Vzz holds 1.64 electrons, and the two across it 1.90 each on average. These counts move charge from anions to cations, so they compare only between sites with like neighbours, and to about 0.03 electron. In our tests such counts followed large changes of a gradient, but not always those of about 10%.", "At Li, Vzz is under 0.005 in size, and is counted as zero.", "Where the asymmetry is near 1, Vzz's sign and axis say little."]}, "run_times": {"this_property": ["r²SCAN+rVV10 single point with electric field gradients (10 atoms, 98 k-points): 45 s on 4 vCPUs (Intel Xeon).", "r²SCAN+rVV10 single point (10 atoms, 98 k-points): 58 s on 4 vCPUs (Intel Xeon).", "Together these used 6.9 vCPU-minutes."]}}